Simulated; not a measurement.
{"material": "amorphous SiO₂/largely crystalline HfO₂ with an oxide layer of 75% Cs and 25% Ga", "family": "dipole layers between amorphous silica and largely crystalline hafnia", "design": {"dopant": "Ga", "codopant": "Cs", "share": 75}, "added_cations_1e14_per_cm2": {"Cs": 5.44, "Ga": 1.81}, "method": "Learned potentials made this structure. NEP89 quenched the two films, and PET-MAD relaxed them, and then, with every mass set to 25 u, melted the middle of the stack at 5000 K, held it at 3200 K for 4.5 ps, cooled it to 1400 K in 9 ps and then to 100 K, and relaxed it. r²SCAN at 500 eV (PAW, Γ point, dipole correction) then relaxed it for up to 12 steps, towards 0.12 eV/Å. Atoms tagged 0 stayed where the potentials put them, and those tagged 2 moved as one body. The undoped stacks' and crystalline oxides' values were calculated beforehand in the DFT code, with the same PAW files. A threshold shift is the vacuum step of a blank, which is the same stack with a layer of HfO₂, less this stack's.", "check_against_measurements": "This method missed its check: for six elements, differences between mean shifts were 0.32 V off, where 0.25 was allowed and predicting no change gives 0.44. That supports a large change's direction, and not its size. The other quantities are unchecked. No measured shift was compared for Cs. No measured shift was compared for Ga.", "limits": "There is no silicon channel, gate metal or fixed charge, and the layer was put at the interface by hand. The potentials have no explicit long-range electrostatics. PET-MAD's energies favour large dipoles more than r²SCAN's do, so it probably exaggerates differences between layers. The slab's free faces can set its gap. The melt's height is fixed by an assumed volume for each oxide, which the added thickness mostly repeats.", "note": "This is one small glass. Its step scatters from glass to glass by 0.6 to 1.2 V, depending on the layer, so only the mean of many is a prediction. A state's shares are as the DFT code divides it among the atoms, and another division would give other shares.", "zero_of_the_shifts": "The blank only adds HfO₂ to HfO₂, which should shift nothing, yet its vacuum step lies 0.26 ± 0.05 V from that of the stack with no layer, for an unknown cause. So the zero of these shifts is unsure by about that much, and those from the blank were mostly more negative than the measured ones.", "threshold_shift_of_all_cells_V": {"mean": -1.679, "standard_error": 0.126, "cells": 123, "mean_from_the_stack_with_no_layer": -1.419}, "r2SCAN": {"vacuum_step_hafnia_less_silica_eV": 0.105, "slab_gap_eV": 2.905, "highest_filled_state_shares": {"O": 0.93, "Si": 0.0, "Hf": 0.04, "Cs": 0.02, "Ga": 0.0}, "lowest_empty_state_shares": {"O": 0.53, "Si": 0.04, "Hf": 0.0, "Cs": 0.07, "Ga": 0.36}, "threshold_shift_V": -1.807, "largest_force_left_eV_per_angstrom": 0.067, "dopants": {"Cs": {"effective_coordination_number": 5.31, "oxygen_bond_angstrom": 3.071, "share_of_its_oxygens_on_Si": 0.52, "share_of_its_oxygens_on_Hf": 0.48}, "Ga": {"effective_coordination_number": 3.47, "oxygen_bond_angstrom": 1.797, "share_of_its_oxygens_on_Si": 0.5, "share_of_its_oxygens_on_Hf": 0.33}}, "Si_O_Si_bridges": 45, "oxygens_on_one_Si": 6, "O_O_bonds": 0}, "structure_from_the_learned_potentials": {"cell_angstrom": [10.5, 10.5, 30.0], "elements": "O O O O O Si Si Si Si O Si Si O O O O O O O O Si Si O O Si Si O O O O Si O O Si Si O O Si O O Si Si Si Si O Si O O O O O O Si Si O O O Si O O O O O Si O O O O O Si O O Hf O Hf Hf Hf Hf O O O O O O O O O O O Hf O O O O O O O O O O O O O O Hf Hf Hf O O O O O Hf Hf Hf O O O O O Hf Hf Hf Hf Hf Hf O Hf O Hf Hf O O O O O Hf Hf O O Hf O O O Cs Cs Cs O Cs O O O Cs O Ga O Cs Ga", "tags": "01101001111001001110010101100011110000111111101110000111000000000011100122111121112121122122212112121221121221212121121212212222112211112122211211111111111111", "positions_angstrom": [[1.5, 6.109, 8.612], [0.311, 2.332, 10.723], [7.13, 9.461, 13.023], [9.453, 1.032, 5.285], [10.424, 7.932, 12.413], [4.208, 8.184, 6.29], [9.647, 2.476, 6.08], [6.542, 7.953, 12.702], [0.925, 8.58, 11.418], [3.972, 9.58, 10.647], [7.186, 4.074, 9.493], [3.072, 6.487, 8.479], [7.533, 4.379, 7.982], [8.917, 4.687, 12.181], [8.498, 3.562, 5.667], [2.8, 2.696, 7.604], [2.458, 1.443, 9.984], [9.652, 6.238, 10.084], [5.199, 7.667, 11.857], [9.347, 2.106, 7.643], [7.524, 4.675, 6.395], [8.462, 5.934, 11.209], [7.769, 8.031, 7.724], [4.214, 2.835, 11.936], [6.704, 9.218, 7.754], [0.167, 6.983, 9.003], [6.02, 7.828, 14.295], [3.265, 4.152, 5.52], [8.193, 6.123, 6.011], [9.105, 8.671, 5.484], [1.431, 1.246, 11.197], [7.926, 9.084, 15.663], [9.085, 0.612, 9.813], [6.715, 9.333, 14.654], [9.963, 10.041, 5.797], [0.976, 9.902, 5.277], [5.645, 8.907, 6.569], [2.952, 1.328, 8.469], [5.853, 0.962, 10.957], [1.866, 1.69, 12.694], [8.234, 3.318, 12.92], [3.844, 8.014, 11.045], [9.244, 1.974, 10.683], [5.659, 2.566, 11.281], [7.756, 7.046, 12.162], [2.338, 2.895, 6.048], [8.848, 1.924, 12.246], [3.689, 6.82, 9.95], [5.788, 3.335, 9.845], [3.351, 7.867, 7.643], [0.69, 3.065, 5.916], [9.98, 10.101, 7.419], [4.397, 5.188, 6.158], [5.137, 10.426, 9.91], [6.046, 9.257, 9.249], [6.681, 3.215, 12.363], [5.934, 4.643, 5.955], [2.359, 10.478, 5.892], [3.961, 5.355, 7.726], [3.424, 9.337, 5.47], [2.252, 0.192, 7.524], [2.692, 1.472, 5.298], [4.458, 0.77, 8.733], [8.807, 7.499, 6.617], [10.143, 7.243, 7.48], [4.354, 6.725, 5.543], [0.73, 8.26, 9.804], [7.208, 5.46, 10.3], [8.382, 3.116, 9.983], [9.003, 0.622, 8.2], [7.481, 0.161, 7.771], [2.453, 8.013, 11.871], [3.957, 4.968, 24.294], [5.107, 3.217, 24.719], [8.103, 8.716, 20.652], [5.644, 3.297, 18.969], [8.552, 8.274, 17.428], [0.514, 6.689, 19.013], [10.357, 3.227, 24.723], [1.478, 10.144, 21.1], [3.936, 10.367, 20.483], [4.552, 5.068, 18.859], [2.665, 3.225, 24.67], [1.73, 8.486, 18.966], [5.427, 4.969, 22.905], [7.081, 4.745, 18.985], [1.618, 6.761, 21.007], [5.426, 8.47, 22.902], [10.353, 10.226, 24.718], [5.443, 10.185, 19.176], [7.912, 10.224, 24.668], [7.954, 8.474, 22.711], [5.428, 1.472, 22.9], [5.567, 2.847, 17.02], [2.662, 10.222, 24.665], [9.266, 10.491, 20.509], [6.881, 7.025, 17.564], [2.706, 1.477, 22.71], [3.907, 2.862, 19.907], [2.704, 8.476, 22.706], [1.4, 1.196, 18.943], [5.104, 10.221, 24.715], [5.102, 6.719, 24.718], [4.606, 8.304, 19.029], [5.795, 6.615, 19.188], [1.292, 10.227, 23.192], [0.334, 10.034, 19.226], [7.955, 4.973, 22.713], [10.353, 6.723, 24.719], [9.781, 5.64, 20.06], [7.91, 6.727, 24.668], [10.039, 6.947, 17.256], [6.546, 3.221, 23.193], [7.922, 1.501, 20.648], [1.296, 3.227, 23.194], [4.489, 0.269, 17.564], [7.061, 6.823, 20.848], [7.957, 1.476, 22.712], [6.689, 10.201, 21.114], [7.914, 3.224, 24.67], [2.952, 4.968, 20.445], [3.955, 8.47, 24.291], [9.205, 8.474, 24.296], [8.251, 4.68, 20.596], [6.542, 6.721, 23.194], [9.208, 4.973, 24.297], [2.661, 6.726, 24.661], [3.96, 1.47, 24.294], [9.117, 2.944, 20.136], [2.526, 1.494, 20.565], [6.543, 10.222, 23.193], [0.176, 8.476, 22.906], [9.608, 8.199, 19.496], [6.648, 3.194, 21.085], [9.794, 9.967, 17.536], [4.155, 6.63, 20.814], [9.209, 1.476, 24.297], [3.042, 8.36, 20.574], [0.178, 1.48, 22.906], [2.706, 4.971, 22.708], [1.29, 6.725, 23.19], [7.218, 9.12, 18.896], [6.65, 1.438, 19.076], [0.176, 4.975, 22.904], [2.139, 3.213, 17.038], [10.095, 10.309, 14.15], [3.283, 8.372, 16.344], [0.943, 10.23, 11.389], [1.452, 5.067, 12.084], [5.779, 0.055, 15.046], [3.71, 1.932, 15.033], [1.686, 3.29, 21.112], [8.879, 2.378, 17.079], [8.43, 3.337, 14.462], [3.5, 2.003, 13.327], [1.916, 5.301, 18.806], [6.408, 5.139, 15.423], [5.035, 1.306, 16.182]]}, "structure_after_r2SCAN": {"cell_angstrom": [10.5, 10.5, 30.0], "elements": "O O O O O Si Si Si Si O Si Si O O O O O O O O Si Si O O Si Si O O O O Si O O Si Si O O Si O O Si Si Si Si O Si O O O O O O Si Si O O O Si O O O O O Si O O O O O Si O O Hf O Hf Hf Hf Hf O O O O O O O O O O O Hf O O O O O O O O O O O O O O Hf Hf Hf O O O O O Hf Hf Hf O O O O O Hf Hf Hf Hf Hf Hf O Hf O Hf Hf O O O O O Hf Hf O O Hf O O O Cs Cs Cs O Cs O O O Cs O Ga O Cs Ga", "tags": "01101001111001001110010101100011110000111111101110000111000000000011100122111121112121122122212112121221121221212121121212212222112211112122211211111111111111", "positions_angstrom": [[1.5, 6.109, 8.612], [0.298, 2.321, 10.679], [7.073, 9.422, 13.076], [9.453, 1.032, 5.285], [10.422, 7.923, 12.403], [4.208, 8.184, 6.29], [9.647, 2.476, 6.08], [6.51, 7.911, 12.743], [0.92, 8.587, 11.415], [3.98, 9.576, 10.652], [7.184, 4.069, 9.5], [3.072, 6.487, 8.479], [7.533, 4.379, 7.982], [8.92, 4.665, 12.17], [8.498, 3.562, 5.667], [2.8, 2.696, 7.604], [2.45, 1.429, 9.978], [9.647, 6.24, 10.091], [5.189, 7.642, 11.854], [9.347, 2.106, 7.643], [7.524, 4.675, 6.395], [8.454, 5.926, 11.225], [7.769, 8.031, 7.724], [4.235, 2.786, 11.978], [6.704, 9.218, 7.754], [0.164, 6.98, 9.012], [5.95, 7.765, 14.311], [3.265, 4.152, 5.52], [8.193, 6.123, 6.011], [9.105, 8.671, 5.484], [1.416, 1.252, 11.192], [7.834, 8.997, 15.702], [9.074, 0.595, 9.809], [6.629, 9.279, 14.704], [9.963, 10.041, 5.797], [0.976, 9.902, 5.277], [5.645, 8.907, 6.569], [2.952, 1.328, 8.469], [5.873, 0.949, 10.949], [1.851, 1.741, 12.666], [8.259, 3.296, 12.933], [3.842, 8.01, 11.047], [9.234, 1.961, 10.679], [5.677, 2.547, 11.306], [7.733, 7.014, 12.196], [2.338, 2.895, 6.048], [8.861, 1.904, 12.241], [3.69, 6.821, 9.943], [5.79, 3.329, 9.87], [3.351, 7.867, 7.643], [0.69, 3.065, 5.916], [9.98, 10.101, 7.419], [4.397, 5.188, 6.158], [5.139, 10.424, 9.912], [6.04, 9.25, 9.241], [6.704, 3.194, 12.38], [5.934, 4.643, 5.955], [2.359, 10.478, 5.892], [3.961, 5.355, 7.726], [3.424, 9.337, 5.47], [2.252, 0.192, 7.524], [2.692, 1.472, 5.298], [4.458, 0.77, 8.733], [8.807, 7.499, 6.617], [10.143, 7.243, 7.48], [4.354, 6.725, 5.543], [0.722, 8.269, 9.798], [7.212, 5.459, 10.296], [8.378, 3.102, 9.971], [9.003, 0.622, 8.2], [7.481, 0.161, 7.771], [2.443, 8.014, 11.857], [3.716, 4.933, 24.376], [4.866, 3.182, 24.801], [7.868, 8.688, 20.734], [5.41, 3.261, 19.043], [8.361, 8.235, 17.538], [0.285, 6.638, 19.134], [10.116, 3.191, 24.805], [1.243, 10.108, 21.176], [3.701, 10.335, 20.543], [4.301, 5.025, 18.915], [2.424, 3.189, 24.752], [1.51, 8.434, 19.051], [5.186, 4.933, 22.987], [6.831, 4.719, 19.058], [1.385, 6.723, 21.079], [5.185, 8.435, 22.985], [10.112, 10.19, 24.8], [5.226, 10.145, 19.259], [7.67, 10.189, 24.75], [7.712, 8.438, 22.793], [5.187, 1.436, 22.982], [5.369, 2.807, 17.075], [2.421, 10.186, 24.748], [9.025, 10.467, 20.573], [6.655, 7.024, 17.658], [2.465, 1.441, 22.792], [3.674, 2.808, 19.963], [2.463, 8.44, 22.788], [1.182, 1.152, 19.014], [4.863, 10.185, 24.797], [4.86, 6.683, 24.8], [4.389, 8.269, 19.126], [5.555, 6.561, 19.275], [1.051, 10.191, 23.274], [0.119, 9.992, 19.329], [7.714, 4.937, 22.795], [10.112, 6.688, 24.801], [9.515, 5.642, 20.195], [7.669, 6.692, 24.751], [9.805, 6.875, 17.362], [6.304, 3.185, 23.275], [7.682, 1.472, 20.734], [1.054, 3.192, 23.277], [4.32, 0.18, 17.591], [6.816, 6.792, 20.923], [7.716, 1.441, 22.794], [6.449, 10.167, 21.188], [7.673, 3.189, 24.752], [2.702, 4.911, 20.521], [3.714, 8.434, 24.373], [8.964, 8.438, 24.378], [7.994, 4.654, 20.684], [6.3, 6.685, 23.276], [8.967, 4.938, 24.379], [2.42, 6.69, 24.744], [3.719, 1.435, 24.376], [8.859, 2.924, 20.209], [2.295, 1.459, 20.648], [6.302, 10.186, 23.275], [-0.065, 8.44, 22.988], [9.388, 8.17, 19.589], [6.391, 3.156, 21.152], [9.603, 9.924, 17.612], [3.918, 6.578, 20.883], [8.968, 1.44, 24.38], [2.819, 8.322, 20.66], [-0.063, 1.444, 22.989], [2.465, 4.935, 22.79], [1.049, 6.689, 23.272], [7.012, 9.113, 18.969], [6.41, 1.404, 19.147], [-0.065, 4.939, 22.986], [1.966, 3.143, 17.092], [10.044, 10.233, 14.254], [3.085, 8.3, 16.487], [0.942, 10.233, 11.4], [1.415, 5.074, 12.219], [5.707, 0.012, 15.101], [3.585, 1.81, 15.054], [1.459, 3.253, 21.188], [8.688, 2.244, 17.174], [8.491, 3.309, 14.467], [3.49, 1.939, 13.345], [1.645, 5.214, 18.886], [6.516, 5.105, 15.589], [4.902, 1.24, 16.252]]}, "run_times": ["melt and quench of 2 cells with the learned potential PET-MAD, 64 runs (158 atoms): 3,193 to 6,081 s each on 4 vCPUs (AMD EPYC).", "r²SCAN relaxation, 125 runs (158 atoms): 126 to 1,366 s each on 16 vCPUs (AMD EPYC, Intel Xeon).", "HSE06 single point, 4 runs (158 atoms): 643 to 978 s each on 16 vCPUs (AMD EPYC, Intel Xeon)."]}